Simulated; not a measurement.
{"formula": "LaOBr", "space_group": "P4/nmm", "property": "relaxed structure and ground state", "method": {"name": "rVV10", "program": "VASP 6.6.1", "in_general": "The crystal is relaxed with density functional theory in VASP, a plane-wave PAW code, using rVV10, a nonlocal van der Waals functional, with spin. DFT starts from a learned potential's guess (PET-MAD or PET-OMat) where that lies near the starting structure, and from the starting structure too where the guess goes far. A few collinear magnetic orders are tried wherever a moment survives, and the relaxation keeps the starting symmetry unless such an order lowers it. All this is at 0 K, for perfectly ordered crystals, without zero-point energy, spin–orbit coupling or a Hubbard U. VASP gives the energies, forces and stresses, and our own optimiser moves the atoms and the cell, with the stress corrected for the finite cutoff."}, "structure": {"origin_choice": 2, "cell": {"a": 4.187, "c": 7.495}, "sites": [["La", "2c", 0.25, 0.25, 0.1616], ["O", "2a", 0.75, 0.25, 0], ["Br", "2c", 0.25, 0.25, 0.635]], "relaxed_in": "rVV10", "starting_structure": "a measured one from the Crystallography Open Database", "before_relaxation": {"space_group": "P4/nmm", "origin_choice": 2, "cell": {"a": 4.159, "c": 7.392}, "sites": [["La", "2c", 0.25, 0.25, 0.1622], ["O", "2a", 0.75, 0.25, 0], ["Br", "2c", 0.25, 0.25, 0.6349]]}}, "values": {"volume_Å3_per_atom": 21.9, "density_g_per_cm3": 5.93, "formation_energy_eV_per_atom": -3.133, "band_gap_eV": 3.59, "least_direct_gap_eV": 3.59, "magnetic_order": "none"}, "measured": ["Measured at an unlisted temperature: a = 4.159 Å and c = 7.392 Å (Haeuseler and Jung, Materials Research Bulletin 21, 1291, 1986; COD 1530049). The relaxed volume is 2.8% larger. In the measured cell, the relaxed fractional coordinates put every atom within 0.01 Å of its measured place."], "notes_on_the_results": {"notes": ["Relaxed LaOBr: space group P4/nmm, 6 atoms in the primitive cell, 21.90 Å³ per atom, 5.93 g/cm³", "Neighbours: La has 4 O at 2.42 Å and 5 Br (4 at 3.33 and 1 at 3.55 Å) [1 more Br at 3.95 Å]. O has 4 La at 2.42 Å. Br has 5 La (4 at 3.33 and 1 at 3.55 Å). The shortest La–La distance is 3.83 Å.", "Formation energy: −3.133 eV per atom, from double hcp La (space group P6_3/mmc), O₂ molecules and solid Br₂ (space group Cmce).", "Magnetism: no moments survive from a start with parallel spins.", "Band gap (rVV10): 3.59 eV, direct, at Γ."]}, "run_times": {"this_calculation": ["VASP, rVV10 single point, 2 runs (6 atoms): 34 s (36 k-points, spin-polarised, light settings) and 38 s (150 k-points) on 16 vCPUs.", "The learned potential PET-OMat, finite-difference Hessian to precondition DFT's relaxation (6 atoms): 8 s on 4 vCPUs (Intel Xeon).", "VASP, rVV10 relaxation (6 atoms, 36 k-points, 6 steps): 2.0 min on 16 vCPUs (AMD EPYC).", "VASP, rVV10 single point with band energies (6 atoms, 64 k-points, bands at 66 k-points): 47 s on 16 vCPUs (AMD EPYC).", "Together these used 64 vCPU-minutes."]}}